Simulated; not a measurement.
{"formula": "Ba2PdScO6", "space_group": "Fm-3m", "property": "band gap", "method": {"name": "HSE06, without phonons or spin–orbit coupling", "program": "dft", "known_error": "In our tests HSE06 and r²SCAN disagreed on which magnets are half-metals, as on Co₂MnSi and Co₂FeSi, and we have no test of one spin's gap against measurement."}, "notes": ["HSE06 exaggerates a metal's splitting of the spins, and can make a half-metal of one that really has no such gap, or no moments.", "The calculation keeps the crystal's symmetry, so it could miss a gap that needs orbitals or charges to order, or atoms to pair.", "Spin–orbit coupling, which is left out, can open a gap in a partly filled 4d or 5d shell.", "The remaining notes are on the crystal's structure and ground state.", "Without a U, r²SCAN can turn an insulating oxide or halide with moments into a metal.", "r²SCAN can give a metal moments that are too large, or that the real one lacks, and can choose the wrong order."], "caution": "The crystal's structure or ground state is in some doubt; see the notes after the results.", "values": {"band_gap_eV": 0.0, "gap_of_one_spin_eV": 3.34, "sizes_of_the_largest_moments_within_atomic_spheres_μB": {"Pd": 0.26, "O": 0.12}}, "structure": {"cell": {"a": 8.144}, "sites": [["Ba", "8c", 0.25, 0.25, 0.25], ["Pd", "4a", 0, 0, 0], ["Sc", "4b", 0.5, 0.5, 0.5], ["O", "24e", 0.2438, 0, 0]], "relaxed_in": "r²SCAN", "starting_structure": "a calculated one from the Alexandria database"}, "ground_state": {"method": "r²SCAN", "program": "dft", "energy_above_hull_meV_per_atom": 8, "band_gap_eV": 0.0, "magnetic_order": "ferromagnetic"}, "notes_on_the_results": {"notes": ["It is a half-metal in HSE06: the majority spin has a gap of 3.34 eV, with the Fermi level about 0.5 eV above the gap's lower edge.", "In r²SCAN it is a half-metal too.", "The remaining notes are on the crystal's structure and ground state.", "The Pd ions lie on a symmetry axis and, by a rough count from the net moment, may have their d level partly filled. Uniform strains that split it led to no clearly lower state, but no run started from a Jahn–Teller distortion that alternates from ion to ion. So r²SCAN could have missed a gap that needs such a distortion, or an order of the orbitals or charges."]}, "run_times": {"this_property": ["HSE06 single point with band energies (10 atoms, 5×5×5 k-mesh, bands at 7 k-points, spin-polarised): 25 s on 16 vCPUs (AMD EPYC).", "PBEsol+U single point (10 atoms, 16 k-points, spin-polarised): 5 s on 4 vCPUs (AMD EPYC).", "HSE06 single point (10 atoms, 5×5×5 k-mesh, spin-polarised): 17 s on 16 vCPUs (AMD EPYC).", "Together these used 12 vCPU-minutes."]}}